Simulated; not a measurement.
{"formula": "Sr2O(OH)2", "space_group": "P-3m1", "property": "one free layer's structure and bands, and the energy to peel it off the crystal", "method": {"name": "r²SCAN+rVV10, with HSE06 for the gap that is marked so", "program": "dft", "known_error": "In our tests its exfoliation energies lay within the wide scatter of measurements for three crystals and 35% under the one measurement for a fourth, the gaps of 11 monolayers were on average a fifth narrower than tunnelling spectra give on a substrate (which itself narrows them), and the ionisation energies of three dichalcogenides were within 0.15 eV of the usual values on a substrate, so that with the narrow gaps their affinities came out 0.4 to 0.6 eV too large, while wide-gap BN's ionisation energy was 1.5 eV too small. Those tests were all without HSE06."}, "notes": ["The layers touch through hydrogen atoms and may be held by hydrogen bonds, which hold none of the crystals in our tests.", "The layer's values leave out spin–orbit coupling.", "The shortest contact between the crystal's layers is H–H.", "The layer was relaxed with about 14 Å of vacuum between its images, keeping its symmetry, and wasn't tested for distortions or unstable vibrations. Its cell is converged to about 0.3% by its stress, with any steps made between relaxations in fixed cells.", "The space group and the ground state are the bulk crystal's, as are the sizes of the errors in the later notes, though their warnings about the method hold for the layer too.", "The remaining notes are on the crystal's structure and ground state.", "The gap in r²SCAN+rVV10 is typically 20 to 30% too narrow, by our tests."], "caution": "Some of these results are doubtful; see the notes after them.", "structure": {"free_layer": {"layer_group_in_its_standard_setting": "p-3m1", "cell": {"a": 3.749, "b": 3.749, "gamma": 120.0}, "columns": ["element", "x", "y", "height_Å"], "atoms": [["Sr", 0.3333, 0.6667, -1.468], ["Sr", 0.6667, 0.3333, 1.468], ["O", 0.6667, 0.3333, -2.692], ["O", 0.0, 0.0, 0.0], ["O", 0.3333, 0.6667, 2.692], ["H", 0.6667, 0.3333, -3.652], ["H", 0.3333, 0.6667, 3.652]], "relaxed_in": "r²SCAN+rVV10"}, "bulk_crystal": {"cell": {"a": 3.733, "c": 8.255}, "sites": [["Sr", "2d", "1/3", "2/3", 0.1781], ["O", "1a", 0, 0, 0], ["O", "2d", "1/3", "2/3", 0.6714], ["H", "2d", "1/3", "2/3", 0.5549]], "relaxed_in": "r²SCAN+rVV10", "starting_structure": "a calculated one, made by putting other elements into a structure from the Materials Project or the Crystallography Open Database and relaxing it with the learned potential PET-OMat"}}, "values": {"exfoliation_energy_meV_per_Å2": 17.1, "exfoliation_energy_meV_per_atom": 30, "exfoliation_energy_from_a_better_stacking_meV_per_Å2": 27.9, "layer_band_gap_eV": 3.75, "layer_gap_is_direct": true, "layer_valence_top_at": "Γ", "layer_conduction_bottom_at": "Γ", "layer_band_gap_hse06_eV": 4.39, "layer_ionisation_energy_eV": 4.53, "layer_electron_affinity_eV": 0.77, "layer_magnetic_order": "none", "layer_thickness_between_outermost_nuclei_Å": 7.3, "layer_strain_when_freed_percent": 0.4, "layer_spacing_in_the_crystal_Å": 8.26, "shortest_contact_between_layers_Å": 2.34}, "ground_state": {"method": "r²SCAN+rVV10", "program": "dft", "energy_above_hull_meV_per_atom": 47, "magnetic_order": "none"}, "notes_on_the_results": {"notes": ["By an estimate from runs of rigid layers, whose atoms were then relaxed, the crystal would gain 10.8 meV/Å² by sliding its layers to another stacking.", "Where the edges lie is less sure than the gap, since other valleys may come close.", "In HSE06, by the DFT code, at the same positions and without spin–orbit coupling, the layer's gap is 4.39 eV, direct or nearly so. The crystal's gap in HSE06 is 5.06 eV.", "The lowest empty level lies so near the vacuum's that it may be a diffuse state, which spreads out from the layer's faces. Its depth, and so the gap and the affinity, can depend much on the functional."]}, "run_times": {"this_property": ["r²SCAN+rVV10 single point, 21 runs (7 atoms): from 3 s to 9 s (both of those: 144 k-points) on 4 vCPUs, summing to 1.8 min.", "r²SCAN+rVV10 relaxation in a fixed cell, 4 runs (7 atoms): from 4 s to 6 s (both of those: 36 k-points, cell with vacuum, 4 steps) on 4 vCPUs (AMD EPYC), summing to 20 s.", "r²SCAN+rVV10 single point with band energies, 2 runs (7 atoms, 36 k-points, cell with vacuum): 4 s (bands at 8 k-points) and 7 s (bands at 42 k-points) on 4 vCPUs (AMD EPYC).", "HSE06 single point with band energies, 2 runs (7 atoms): 4 s (25 k-points, bands at 4 k-points, cell with vacuum) and 6 s (75 k-points, bands at 2 k-points) on 16 vCPUs.", "Together these used 12 vCPU-minutes."]}}